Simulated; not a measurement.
{"formula": "YThPd6", "space_group": "P4/mmm", "property": "orbital make-up of the electronic states", "method": {"name": "r²SCAN, with Löwdin's projections of the states", "program": "our DFT code", "known_error": "In our tests on 61 crystals, our DFT code and VASP agreed within 0.05 eV on a centre and 1 point on a share nine times in ten, but another choice of orbitals often changes a share by 10 to 60% of itself, and typically moves a centre by 0.1 eV, or by 0.3 for an early metal's d and 0.7 for a metal's p."}, "notes": ["Our DFT code projects the states on free atoms' orbitals, made orthogonal by Löwdin's method, and our own script averages over energy, so counts and shares are approximate.", "A shell's centre is the mean energy of the middle 80% of its filled states, over all its element's atoms, and its marks are the means around their 10% and 90% points. Its count includes its share of the bonds, so a formally empty shell has one too.", "Energies are from the Fermi level, and states are counted down to −12 eV, or −17 for Y 4d and Th 6d. A shell may have gaps between its marks, so its centre is a mean and needn't be a level. Weight in a distant band can pull a mark far out, and the centre too.", "Densities of states are of both spins, and are converged to about 5%, except beside narrow peaks and in dips. Those at the Fermi level are averaged over about 0.1 eV, so beside a steep edge they take in its tail.", "The d shells of Y and Th are wide enough to take in part of the neighbours' states, so their weight in the filled states and at the Fermi level can be too high.", "The f shell of Th is empty in the free atom, so its count is mixed in from other states, and its weight in the filled states and at the Fermi level depends much on the projection.", "These states are calculated without spin–orbit coupling, which would split Th 5f and Th 6d."], "caution": "Some of these results are doubtful; see the notes after them.", "structure": {"cell": {"a": 4.144, "c": 8.26}, "sites": [["Y", "1a", 0, 0, 0], ["Th", "1b", 0, 0, 0.5], ["Pd", "1c", 0.5, 0.5, 0], ["Pd", "1d", 0.5, 0.5, 0.5], ["Pd", "4i", 0, 0.5, 0.2488]], "relaxed_in": "r²SCAN", "starting_structure": "a calculated one from the Alexandria database"}, "values": {"filled_shells": {"Y 4d": {"electrons_per_atom": 2.0, "centre_eV": -2.98, "lower_mark_eV": -4.7, "upper_mark_eV": -0.7}, "Th 6d": {"electrons_per_atom": 2.7, "centre_eV": -3.47, "lower_mark_eV": -5.1, "upper_mark_eV": -0.8}, "Th 5f": {"electrons_per_atom": 0.7, "centre_eV": -2.93, "lower_mark_eV": -4.5, "upper_mark_eV": -1.0}, "Pd 4d": {"electrons_per_atom": 9.3, "centre_eV": -3.11, "lower_mark_eV": -4.6, "upper_mark_eV": -1.5}}, "states_at_the_fermi_level_per_eV_per_atom": 0.15, "mean_states_per_eV_per_atom_in_ranges_from_the_fermi_level": {"−1.5 to 0 eV": 0.61, "−0.3 to 0 eV": 0.18, "0 to 0.3 eV": 0.12, "0 to 1.5 eV": 0.1}, "shares_at_the_fermi_level_percent": {"Th 6d": 18, "Y 4d": 16, "Pd 4d": 13, "Th 5f": 5, "the rest": 48}, "states_at_the_fermi_level_per_eV_per_atom_of_its_element": {"Y 4d": 0.19, "Th 6d": 0.21, "Th 5f": 0.06, "Pd 4d": 0.027}}, "ground_state": {"method": "r²SCAN", "program": "our DFT code", "energy_above_hull_meV_per_atom": 0, "magnetic_order": "none"}, "notes_on_the_results": {"notes": ["Within 1.5 eV of the Fermi level the density of states, per eV and atom and averaged over about 0.1 eV, is highest (1.33) at −1.15 eV. Within 1.5 eV of the Fermi level it is lowest (0.054) at +1.15 eV.", "The rest of the states lies in shells that aren't named, such as most elements' outer s, or in no orbital, as between the atoms. At the Fermi level it is so large that the named shells are a poor description. Most metals' empty p shells aren't projected on, so their neighbours' counts and shares take in part of that weight."]}, "run_times": {"this_property": ["Our DFT code, r²SCAN single point with density of states (8 atoms, 405 k-points, 2,048-point k-mesh for the density of states): 66 s on 16 vCPUs (Intel Xeon)."]}}